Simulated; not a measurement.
{"formula": "RhPTe", "space_group": "P2_13", "property": "elastic stiffness", "method": {"name": "r²SCAN, from the stresses under strains of about 1% with the atoms relaxed, at 0 K", "program": "dft", "known_error": "In our tests of r²SCAN on semiconductors and insulators without moments, the bulk modulus was typically 6% from the measured one (167 crystals), and the shear modulus 4%, mostly too high (57)."}, "notes": ["The constants are the independent ones, in Voigt's notation.", "The first three moduli are a polycrystal's, as Hill's means of Reuss's and Voigt's bounds, and they give the sound speeds and the Debye temperature. The hydrostatic bulk modulus is a single crystal's, in the limit of zero pressure. The minimum conductivity is Cahill's estimate of what vibrations alone would carry in the same solid fully disordered, at high temperature, and isn't the crystal's.", "An elastically stable crystal can still have unstable vibrations.", "The values leave out spin–orbit coupling."], "caution": "The crystal's structure or ground state is in some doubt; see the notes after the results.", "structure": {"cell": {"a": 6.065}, "sites": [["Rh", "4a", 0.0192, 0.0192, 0.0192], ["P", "4a", 0.6185, 0.6185, 0.6185], ["Te", "4a", 0.3796, 0.3796, 0.3796]], "relaxed_in": "r²SCAN", "starting_structure": "a calculated one from the Alexandria database"}, "values": {"bulk_modulus_GPa": 141, "shear_modulus_GPa": 94.2, "young_modulus_GPa": 231, "poisson_ratio": 0.23, "elastically_stable": true, "elastic_constants_GPa": {"C11": 307, "C12": 58.4, "C44": 78.1}, "density_g_per_cm3": 7.79, "hydrostatic_bulk_modulus_GPa": 141, "bulk_modulus_bounds_GPa": [141, 141], "shear_modulus_bounds_GPa": [91.7, 96.7], "universal_anisotropy_index": 0.27, "bulk_over_shear_modulus": 1.5, "young_moduli_along_x_y_z_GPa": [289, 289, 289], "linear_compressibilities_along_x_y_z_per_TPa": [2.36, 2.36, 2.36], "longitudinal_sound_speed_km_per_s": 5.86, "transverse_sound_speed_km_per_s": 3.48, "mean_sound_speed_km_per_s": 3.85, "debye_temperature_K": 433, "minimum_lattice_thermal_conductivity_W_per_m_K": 1.0}, "ground_state": {"method": "r²SCAN", "program": "dft", "energy_above_hull_meV_per_atom": 27, "magnetic_order": "none"}, "notes_on_the_results": {"notes": ["The remaining notes are on the crystal's structure and ground state.", "The crystal lies 27 meV per atom above another structure of this formula, one from Alexandria in space group Pbca.", "Without spin–orbit coupling, a narrow gap in r²SCAN of a compound of Sb, Te, Hg or Tl can be too wide as well as too narrow."]}, "run_times": {"this_property": ["r²SCAN relaxation in a fixed cell for the elastic constants, 2 runs (12 atoms, 250 k-points, 4 steps): 17 to 49 s each on 16 vCPUs."]}}